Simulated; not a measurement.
{"defect": "a vacancy of Ga", "passivant": "3 H", "place": "2.3 Å into the β-Ga₂O₃ from interface 1, β-Ga₂O₃(-201) under amorphous Al₂O₃", "stack": "amorphous Al₂O₃ on β-Ga₂O₃(-201)", "series": ["H at one Ga vacancy (at Ga49, a vacancy of Ga) in a stack of amorphous Al₂O₃ on β-Ga₂O₃(-201), by the number of passivating atoms"], "model": "The clean cell has 270 atoms and is 10.6 × 10.6 Å in the plane. It repeats 14 Å of β-Ga₂O₃ and 11 Å of amorphous Al₂O₃, with no vacuum. The periodic stack has 14 Å of β-Ga₂O₃(-201), at its own lattice, and 11 Å of amorphous Al₂O₃, with two abrupt interfaces and no hydrogen. The glass was melted and quenched between the crystal's faces, with springs to keep the crystal whole, on the learned potential NEP89, and then annealed on the learned potential PET-MAD, while a restraint kept the layers from polarising along the normal. This one was chosen from 8 that r²SCAN relaxed, by their energies, gaps, built-in fields and odd coordinations. r²SCAN aged it by keeping whichever of 350 local disturbances lowered it, and relaxed its atoms and its period. It keeps a mean in-plane tension of 4 GPa, the interfaces' own included. It is one model of many possible local structures. The Al₂O₃ has partly ordered, following the crystal, with its O in five planes, so it is no true glass, though its band edges are taken as the glass's.", "method": "Plane-wave PAW DFT in our DFT code, with waves that fade out about a cutoff of 510 eV and end at 561, the one k-point (¼, ¼, ¼) and 0.01 eV of Gaussian smearing. The meta-GGA r²SCAN and the screened hybrid HSE06 each relaxed all the atoms, at a fixed lattice. The learned potential PET-MAD, which knows no charge, relaxed 70 starts of the bare defect and 64 with the passivant, and proposed their forms. Rough neutral single points, and then the relaxed states' orbitals, suggested which charges could be stable with the Fermi level between about 0.0 and 4.4 eV on HSE06's scale below. No charge past ±4 was tried, nor past ±2 in a cell that differs from the clean one only by an O atom or an added H. This case is an exception, as its search went on to +5. r²SCAN relaxed the likeliest forms, and any that were built by rule, with the charge +3, +2, +1, 0, −1, −2 or −3 when bare and +5, +4, +3, +2, +1 or 0 with the passivant. In each charge that the bare defect or the passivated one held, it also relaxed any new form among the lowest two that another learned potential found from those forms and 32 or more distortions. For the bare and the passivated defect that search had two rounds, whose starts and forms are counted together, repeats included. The second had more and other distortions, and handed up to twice as many forms to r²SCAN. HSE06 relaxed the lowest of them, and further starts. Each charge's lowest state was then solved again with a free spin and a search for lower electronic states. A charge counts only if it stays at the defect, and its periodic images are removed by this study's own solution of Komsa and Pasquarello's model for layered dielectrics. The single points are only of the charges that HSE06 holds. So small a cell can't show a shallow level. A layer's band edges are calculated apart, in the same functional on a k-mesh, and lined up by the potential at its inner atoms. They are the bulk material's, and lack a thin layer's confinement, though a monolayer's are those of the lone sheet. A crystal's have r²SCAN's shift from spin–orbit coupling, which nothing else has, and a glass's lie in the tails of its bands. No energy has vibrations or temperature.", "known_errors": "Against 10 measured activation energies of H₂'s reaction with dangling bonds and of the H's loss, with zero-point terms, HSE06 was 0.35 eV off on average (16% of their size). That missed our marks, but beat predicting no change between like cases. The others' mean misses were: HISS 0.36 eV (17%), r²SCAN 0.39 eV (18%). At the Si and Ge of a channel, its barriers counted from H₂ in the gas were on average 0.33 eV too low (21%), and its energies to free an H atom 0.48 eV too high (18%). Some of the measured barriers count from H₂ dissolved in the oxide, which could move that first error by 0.1 eV (6%) either way. Those are all in Si, SiGe, SiC or SiO₂, and no other material's, passivant's or step's energy was checked. r²SCAN's anharmonic X–H stretches were on average 2.6% from 12 measured ones, some of them on free surfaces. That failed our check, as it did no better between like cases than predicting no change. Against 10 measured levels of dangling bonds at Si and SiC under SiO₂, HSE06 was 0.58 eV off on average (28% of the gap). That failed our check, as it did no better between like cases than predicting no change. On Si its +1/0 levels were on average 0.31 eV too low (28%), and its 0/−1 levels 0.13 eV too high (12%). On SiC those of a C adatom over a second-layer C, which may not be the measured centre, were 2.01 eV too high (62%). Against 46 measured levels of main-group defects in bulk crystals, placed in the middle of such stacks' channels, HSE06 gave a value for 43, and was 0.13 eV off on average (7% of the gap). That missed our marks, but beat predicting no change between like cases. Against 24 measured levels of transition metals placed likewise, HSE06 was 0.18 eV off on average (13% of the gap). That passed our check. Against 9 measured levels in insulators, which are less surely assigned, HSE06 gave a value for 7, and was 0.54 eV off on average (8% of the insulator's calculated gap), mostly too low. That missed our marks, but beat predicting no change between like cases. Against 36 measured valence offsets at insulators, HSE06 was 0.73 eV off on average (36% of their size), mostly too low. That missed our marks, but beat predicting no change between like cases. HSE06's isotropic hyperfine couplings were a median of 22% from 9 measured ones. That missed our marks, but beat predicting no change between like cases. This stack's HSE06 barrier for holes from β-Ga₂O₃ into amorphous Al₂O₃, as a mean over its interfaces, is 0.77 eV (14% of the latter layer's calculated gap) under the median of 3 laboratories' measurements, which span 0.8 eV. A 4×4 k-mesh moved r²SCAN's formation energies of seven defects by up to 0.03 eV (about 1%) in a stack on Si that is 12 Å wide, and a Si vacancy's by 0.18 eV (about 5%) in one of 11 Å. The search for forms had one round unless the method says two, and it can miss a lower one, above all in a glass. After one round, a harder search put some charge over 0.1 eV lower in r²SCAN in 18 of 70 random defects, by 0.55 eV on average (19% of those formation energies) and up to 1.3. After two, a third round did so in 8 of 50 others, by 0.47 eV on average (23% of those formation energies) and up to 1.0. A state with fewer than two unpaired electrons had our DFT code's light search for lower electronic states, and its standard one lowered none of 180 such states. In 139 defects, VASP's r²SCAN levels on the same structures differed by 0.02 eV on average (0.8% of the first layer's HSE06 gap). In 73 cases drawn at random, a wider search from another seed found a passivated form over 0.1 eV lower in r²SCAN for 21, by up to 3.44 eV (74% of its binding energy). In 69 cases, VASP's r²SCAN binding energy on the same structures differed by 0.03 eV on average (0.5%).", "notes": ["The lone interstitial: In HSE06's charge +1 it brings the new bond O105–H271.", "In HSE06 the valence band of amorphous Al₂O₃ reaches into the gap of β-Ga₂O₃, to 0.69 eV, so a level or a Fermi level under that lies in that band.", "Bare: In HSE06 these atoms have left their sites in the clean stack, by up to 2.6 Å: in charge +2, +1 and 0, O101. The energies and levels of such a charge include that rearrangement.", "With the passivant: Other charges were tried only in r²SCAN, which gave none that HSE06 took up. This cell can't show a shallow level."], "conventions": "Edges, levels and orbitals count from each functional's own valence edge of β-Ga₂O₃, where that layer comes nearest to the bare defect, though a lone interstitial inside that layer counts from the edge at its own place. A built-in field makes that edge vary with depth, which moves any energy that changes the charge. A binding energy is what it takes to remove the passivant, and a reaction energy is negative where passivation gives energy off. An energy at an edge or at mid-gap has the Fermi level there in β-Ga₂O₃, and each defect in its lowest held charge. Atoms keep their numbers in the clean stack, added ones follow those, and z runs across the layers. Each near atom is at its periodic image nearest the defect, so a bond may cross the cell's edge. An IAO charge is an atom's charge in our DFT code's intrinsic atomic orbitals.", "band_edges_eV": {"HSE06": {"β-Ga₂O₃": {"valence": 0.0, "conduction": 4.19}, "amorphous Al₂O₃": {"valence": 0.69, "conduction": 6.12}}, "HISS": {"β-Ga₂O₃": {"valence": 0.0, "conduction": 5.35}, "amorphous Al₂O₃": {"valence": 0.75, "conduction": 7.26}}, "TASK": {"β-Ga₂O₃": {"valence": 0.0, "conduction": 4.22}, "amorphous Al₂O₃": {"valence": 0.74, "conduction": 6.86}}, "r²SCAN": {"β-Ga₂O₃": {"valence": 0.0, "conduction": 3.02}, "amorphous Al₂O₃": {"valence": 0.68, "conduction": 5.05}}, "G₀W₀ from HSE06, in the bulk crystal, on HSE06's scale, with no like correction to the defect's levels": {"known_error": "G₀W₀'s edges aren't shown to be better than the hybrids'. It has no vertex terms or vibrations, its gap of Si is 1.41 eV, or 26% over the 1.12 measured at room temperature, and a start from r²SCAN made seven crystals' gaps 6 to 15% narrower.", "β-Ga₂O₃": {"valence": -1.09, "conduction": 4.38}}}, "binding_energy_eV": {"against 3 free H atoms": {"with both in charge 0": {"HSE06": 16.01, "HISS": 16.43, "r²SCAN": 16.32}, "at the valence edge": {"r²SCAN": 14.83}, "at mid-gap": {"HSE06": 14.98, "HISS": 15.43, "r²SCAN": 14.17}, "at the conduction edge": {"HSE06": 8.81, "HISS": 7.7, "r²SCAN": 9.64}}, "against 3 separate atoms of interstitial H, as found at one place 4.3 Å into the β-Ga₂O₃": {"at mid-gap, where HSE06 gives that the charge +1": {"HSE06": 5.36, "r²SCAN": 5.35}, "at the conduction edge, where HSE06 gives that the charge +1": {"HSE06": 5.48, "r²SCAN": 5.35}}}, "reaction_energy_at_mid-gap_eV": {"exchanging atoms with H₂ molecules": {"HSE06": -8.18, "HISS": -8.64, "r²SCAN": -7.17}}, "effect on the gap of β-Ga₂O₃": {"bare, it has a deep level in the gap; with the passivant, it is neutral across the gap": ["HSE06", "HISS", "r²SCAN"]}, "lowest_held_charges_as_the_Fermi_level_rises_through_that_gap": {"bare": {"HSE06": ["+2", "+1", "−1", "−2", "−3"], "HISS": ["+2", "+1", "−1", "−2", "−3"], "TASK": ["+2", "−1", "−2", "−3"], "r²SCAN": ["+2", "−1", "−2", "−3"]}, "passivated": {"HISS": ["0"], "r²SCAN": ["0"]}}, "charge_transition_levels_eV": {"bare": {"+2/+1": {"HSE06": 1.24, "HISS": 1.89, "TASK": 0.4, "r²SCAN": 0.53}, "+2/−1": {"HSE06": 1.42, "HISS": 1.98, "TASK": 0.33, "r²SCAN": 0.46}, "+1/0, which are never the lowest together in HSE06": {"HSE06": 1.78, "HISS": 2.31, "TASK": 1.31, "r²SCAN": 0.96}, "+1/−1": {"HSE06": 1.52, "HISS": 2.03, "TASK": 0.3, "r²SCAN": 0.43}, "0/−1, which are never the lowest together in HSE06": {"HSE06": 1.25, "HISS": 1.74, "TASK": -0.71, "r²SCAN": -0.09}, "−1/−2": {"HSE06": 1.91, "HISS": 2.62, "TASK": 1.13, "r²SCAN": 1.11}, "−2/−3": {"HSE06": 2.22, "HISS": 2.98, "TASK": 1.42, "r²SCAN": 1.37}}, "passivated": "No deep level was found."}, "agreement_of_the_functionals": {"spread_of_the_binding_energy_at_mid-gap": "1.26 eV, or 8% of HSE06's binding energy", "all_give_the_reaction_with_the_elements_one_sign": true, "all_give_one_effect_on_the_gap": true}, "bare_at_mid-gap_in_HSE06": [{"charge": "−2", "net_spin_moment_mu_B": 1, "atoms": [{"atom": "O148", "bonds_angstrom": {"Ga58": 1.765, "Ga59": 1.771}, "bond_angles_degrees": [113.0], "iao_charge": -0.79, "iao_charge_in_the_clean_stack": -0.75}, {"atom": "O101", "bonds_angstrom": {"Ga44": 1.891, "Ga50": 2.084}, "bond_angles_degrees": [126.5], "iao_charge": -0.36, "iao_charge_in_the_clean_stack": -0.77}, {"atom": "O109", "bonds_angstrom": {"Ga43": 1.772, "Ga48": 1.851}, "bond_angles_degrees": [120.4], "iao_charge": -0.81, "iao_charge_in_the_clean_stack": -0.77}, {"atom": "O115", "bonds_angstrom": {"Ga40": 1.797, "Ga51": 1.942, "Ga55": 1.954}, "bond_angles_degrees": [99.0, 125.0, 129.6], "iao_charge": -0.76, "iao_charge_in_the_clean_stack": -0.74}, {"atom": "O130", "bonds_angstrom": {"Al180": 1.716, "Ga55": 1.906, "Ga48": 1.924}, "bond_angles_degrees": [102.1, 120.9, 131.1], "iao_charge": -0.82, "iao_charge_in_the_clean_stack": -0.79}, {"atom": "O126", "bonds_angstrom": {"Al182": 1.752, "Ga50": 1.934, "Ga51": 1.942}, "bond_angles_degrees": [100.1, 123.6, 128.7], "iao_charge": -0.82, "iao_charge_in_the_clean_stack": -0.8}], "distances_across_the_defect_angstrom": {"O115–O130": 2.83, "O101–O126": 2.99, "O109–O115": 3.01, "O101–O115": 3.02}, "largest_move_of_a_host_atom_angstrom": {"within 5 Å": 0.46, "beyond": 0.1}, "hirshfeld_spins": {"O101": 0.87}, "hyperfine_couplings_MHz": [{"atom": "O101", "isotope": "O-17", "isotropic": -50.7, "principal_values": [-325.5, 85.4, 88.0]}, {"atom": "Ga44", "isotope": "Ga-69", "isotropic": -101.0, "principal_values": [-104.9, -102.0, -96.1]}, {"atom": "Ga50", "isotope": "Ga-69", "isotropic": -44.4, "principal_values": [-45.7, -43.9, -43.6]}, {"atom": "O78", "isotope": "O-17", "isotropic": -11.3, "principal_values": [-24.6, -4.7, -4.5]}], "localised_orbitals": [{"eV": 1.1, "spin": "up", "filling": 1.0, "share_on_the_near_atoms": 0.75, "largest_shares": {"O148": 0.42, "O109": 0.11, "O115": 0.07}}, {"eV": 1.12, "spin": "down", "filling": 1.0, "share_on_the_near_atoms": 0.75, "largest_shares": {"O148": 0.41, "O109": 0.11, "O115": 0.08}}, {"eV": 1.23, "spin": "up", "filling": 1.0, "share_on_the_near_atoms": 0.82, "largest_shares": {"O109": 0.54, "O148": 0.17}}, {"eV": 1.26, "spin": "down", "filling": 1.0, "share_on_the_near_atoms": 0.82, "largest_shares": {"O109": 0.52, "O148": 0.19}}, {"eV": 3.15, "spin": "down", "filling": 0.0, "share_on_the_near_atoms": 0.89, "largest_shares": {"O101": 0.81}}], "included_correction_for_periodic_images_eV": 0.34}], "passivated_in_HSE06": [{"charge": "0", "net_spin_moment_mu_B": 0, "atoms": [{"atom": "H271", "bonds_angstrom": {"O148": 0.97}, "iao_charge": 0.41}, {"atom": "H272", "bonds_angstrom": {"O101": 0.971}, "iao_charge": 0.38}, {"atom": "H273", "bonds_angstrom": {"O109": 0.968}, "iao_charge": 0.38}, {"atom": "O148", "bonds_angstrom": {"H271": 0.97, "Ga58": 1.859, "Ga59": 1.874}, "bond_angles_degrees": [115.3, 117.1, 118.5], "iao_charge": -0.69, "iao_charge_in_the_clean_stack": -0.75}, {"atom": "O101", "bonds_angstrom": {"H272": 0.971, "Ga44": 1.859, "Ga50": 1.997}, "bond_angles_degrees": [105.8, 123.0, 130.1], "iao_charge": -0.71, "iao_charge_in_the_clean_stack": -0.77}, {"atom": "O109", "bonds_angstrom": {"H273": 0.968, "Ga43": 1.854, "Ga48": 1.989}, "bond_angles_degrees": [105.2, 122.4, 129.3], "iao_charge": -0.7, "iao_charge_in_the_clean_stack": -0.77}, {"atom": "O115", "bonds_angstrom": {"Ga40": 1.841, "Ga55": 2.067, "Ga51": 2.068}, "bond_angles_degrees": [92.4, 120.7, 122.7], "iao_charge": -0.8, "iao_charge_in_the_clean_stack": -0.74}, {"atom": "O130", "bonds_angstrom": {"Al180": 1.744, "Ga55": 1.949, "Ga48": 1.959}, "bond_angles_degrees": [100.4, 117.5, 125.4], "iao_charge": -0.84, "iao_charge_in_the_clean_stack": -0.79}], "distances_across_the_defect_angstrom": {"O109–O130": 2.75, "O115–O130": 2.78, "O101–O126": 2.83, "O101–O115": 2.84, "O115–O126": 2.88, "O109–O115": 2.89}, "new_bonds_angstrom": {"O101–H272": 0.97, "O109–H273": 0.97, "O148–H271": 0.97}, "largest_move_of_a_host_atom_angstrom": {"within 5 Å": 0.23, "beyond": 0.06}, "included_correction_for_periodic_images_eV": 0.0, "near_atoms_angstrom": {"H273": [0.63, 0.71, -0.84], "H272": [-0.76, -0.57, -0.85], "H271": [0.25, -0.27, 1.46], "O101": [-0.84, -1.54, -0.85], "O115": [-1.26, 1.28, -0.85], "O109": [1.59, 0.8, -0.93], "O148": [0.93, -0.95, 1.51], "O130": [0.42, 1.96, 1.26], "O126": [-2.02, -0.33, 1.42], "Ga50": [-2.36, -1.98, 0.36], "Ga48": [2.08, 2.3, 0.29], "Ga51": [-2.97, 0.93, 0.24], "Ga55": [-0.83, 3.01, 0.19], "Ga44": [0.45, -2.64, -1.61], "Ga43": [2.66, -0.54, -1.63], "Ga40": [-1.23, 1.26, -2.69], "Ga58": [2.64, -0.46, 2.05], "Ga59": [0.38, -2.66, 2.05], "O77": [-0.06, 0.05, -3.47], "Al180": [0.23, 2.01, 3.0], "O120": [-3.49, -0.79, -0.77], "O114": [0.91, 3.49, -0.82], "O223": [-0.41, 0.49, 3.69], "Al182": [-2.04, -0.13, 3.18]}}], "hydrogen's_vibrations_in_r²SCAN": {"charge": "0", "stretches_with_only_that_bond's_atoms_moving_per_cm": [{"bond": "O109–H273", "length_angstrom": 0.972, "with_H": {"harmonic": 3562, "anharmonic_fundamental": 3317}, "with_D": {"harmonic": 2593, "anharmonic_fundamental": 2464}}], "harmonic_modes_of_its_H_with_all_other_atoms_held_per_cm": [478, 570, 742, 881, 973, 1121, 3382, 3457, 3475], "their_zero_point_energy_eV": {"H": 0.935, "D": 0.661}}, "higher_forms_with_the_passivant": {"charge 0": {"r²SCAN": [{"eV_higher": 0.08, "net_spin_moment_mu_B": 0, "new_bonds_angstrom": {"O101–H272": 1.0, "O109–H273": 0.97, "O126–H271": 0.98}}, {"eV_higher": 0.15, "net_spin_moment_mu_B": 0, "new_bonds_angstrom": {"O101–H272": 0.98, "O109–H273": 0.99, "O148–H271": 0.98}}, {"eV_higher": 0.19, "net_spin_moment_mu_B": 0, "new_bonds_angstrom": {"O101–H271": 0.99, "O109–H272": 0.97, "O130–H273": 0.99}}, {"eV_higher": 0.34, "net_spin_moment_mu_B": 0, "new_bonds_angstrom": {"O109–H272": 0.97, "O115–H273": 1.01, "O148–H271": 0.97}}, {"eV_higher": 0.43, "net_spin_moment_mu_B": 0, "new_bonds_angstrom": {"O101–H272": 0.97, "O130–H273": 0.97, "O148–H271": 0.99}}, {"eV_higher": 0.86, "net_spin_moment_mu_B": 0, "new_bonds_angstrom": {"O77–H273": 1.02, "O101–H272": 0.97, "O148–H271": 0.98}, "broken_bonds_angstrom": {"Ga48–O129": 2.43}}, {"eV_higher": 1.17, "net_spin_moment_mu_B": 0, "new_bonds_angstrom": {"O115–H271": 1.01, "O126–H273": 0.98, "O130–H272": 0.99}}, {"eV_higher": 1.24, "net_spin_moment_mu_B": 0, "new_bonds_angstrom": {"O101–H271": 0.99, "O109–H272": 0.99, "O115–H273": 0.98}}, {"eV_higher": 1.57, "net_spin_moment_mu_B": 0, "new_bonds_angstrom": {"O109–H271": 0.98, "O115–H272": 0.99, "O130–H273": 0.99}}]}}, "charges_tried_and_not_held_with_the_passivant": {"r²SCAN": {"+5": "a hole lay in the stack's own filled states, wholly or in part", "+4": "the charge or a change of bonds went elsewhere in the stack", "+1": "a hole lay in the stack's own filled states, wholly or in part"}}, "run_times": ["r²SCAN relaxation in our DFT code, 23 runs (270 to 271 atoms): 60 to 564 s each on 16 vCPUs (AMD EPYC, AMD EPYC 9755, AMD EPYC 9R45, Intel Xeon, Intel Xeon 6975P-C).", "search of the defect's forms with the learned potential PET-MAD, 6 runs (269 to 272 atoms): 298 to 443 s each on 16 vCPUs (AMD EPYC, Intel Xeon).", "r²SCAN single point with a search for lower states in our DFT code, 3 runs (270 to 271 atoms): 108 to 288 s each on 16 vCPUs (AMD EPYC, Intel Xeon 6975P-C, Intel Xeon Platinum 8488C).", "r²SCAN rough single points on the proposed forms in our DFT code, 21 runs (269 to 272 atoms): 84 to 859 s each on 16 vCPUs (AMD EPYC, AMD EPYC 9755, Intel Xeon, Intel Xeon 6975P-C).", "r²SCAN relaxation in our DFT code, 89 runs (269 to 272 atoms): 10 to 39 s each on one H100.", "relaxations with a learned potential, and not DFT, 18 runs (269 to 272 atoms): 8 to 22 s each on one shared H100.", "r²SCAN single point with a search for lower states in our DFT code, 10 runs (269 to 272 atoms): 11 to 35 s each on one H100.", "HSE06 relaxation in our DFT code, 4 runs (270 to 271 atoms): 278 to 2,872 s each on 16 vCPUs (AMD EPYC, Intel Xeon, Intel Xeon 6975P-C).", "HSE06 single point with a search for lower states in our DFT code, 3 runs (270 to 271 atoms): 558 to 872 s each on 32 vCPUs (AMD EPYC, Intel Xeon).", "HSE06 relaxation in our DFT code, 11 runs (269 to 272 atoms): 16 to 162 s each on one H100.", "HSE06 single point with a search for lower states in our DFT code, 7 runs (269 to 272 atoms): 35 to 136 s each on one H100.", "HISS single point with a search for lower states in our DFT code, 7 runs (269 to 272 atoms): 49 to 154 s each on one H100.", "HISS single point with a search for lower states in our DFT code (270 atoms): 734 s on 32 vCPUs (AMD EPYC).", "TASK single point with a search for lower states in our DFT code, 6 runs (269 atoms): 12 to 32 s each on one H100.", "TASK single point with a search for lower states in our DFT code (270 atoms): 107 s on 16 vCPUs (AMD EPYC).", "r²SCAN displacements of hydrogen in our DFT code (272 atoms): 1,105 s on 16 vCPUs (AMD EPYC 9755)."]}